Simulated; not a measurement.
{"formula": "TmVO4", "space_group": "I4_1/amd", "property": "surface energy and band edges", "of": {"face": "(1 0 0)", "termination": "O, with TmVO2 at 1.31 Å beneath it as cut"}, "method": {"name": "r²SCAN on a slab, with HSE06 for the band edges that are marked so", "program": "our DFT code", "known_error": "In our tests on ten faces, ionisation energies were on average 0.4 eV off in HSE06 and 0.8 in r²SCAN, and up to 1.1 and 1.7 too low (MgO), and seven faces' affinities 0.3 and 0.4 eV off on average, and up to 0.9 and 1.2; the surface energy is untested."}, "notes": ["The band edges are the crystal's own, and leave out the face's states in the gap.", "The cut breaks 9.2 Tm–O (2.25 Å) bonds per nm², for the two new faces together.", "The band edges leave out the 4f levels of Tm, which may really lie in the gap and set the ionisation energy or the affinity.", "The slab is bare and stoichiometric. A learned potential (PET-OMat) chose its cut and starting positions, from which r²SCAN relaxed it, with its middle held. A reconstruction may have been missed.", "The remaining notes are on the crystal's structure and ground state.", "Tm is calculated as trivalent, with its 4f electrons held in the core, so their moment and levels are left out. Its PAW file is pslibrary's, regenerated with an added f projector that was set by agreement with VASP.", "Tm's empty 4f level may really lie below the conduction band, and narrow the gap.", "The gap in r²SCAN is usually too narrow, unless a real 4f level lies inside it."], "structure": {"origin_choice": 2, "cell": {"a": 7.026, "c": 6.214}, "sites": [["Tm", "4a", 0, 0.75, 0.125], ["V", "4b", 0, 0.25, 0.375], ["O", "16h", 0, 0.0639, 0.199]], "relaxed_in": "r²SCAN", "starting_structure": "a calculated one from the Materials Project", "slab": {"atoms": 60, "thickness_A": 17.6, "surface_cell": {"a": 6.21, "b": 7.03, "gamma": 90.0}}}, "values": {"surface_energy_J_per_m2": 0.68, "ionisation_energy_eV": 8.07, "electron_affinity_eV": 4.74, "ionisation_energy_hse06_eV": 8.8, "electron_affinity_hse06_eV": 4.33, "gap_at_face_eV": 2.92, "filled_surface_states_above_valence_top_eV": 0.4, "tensile_surface_stress_averaged_over_directions_N_per_m": 1.6, "outer_atoms_move_out_from_slab_middle_A": {"O": -0.06}}, "ground_state": {"method": "r²SCAN", "program": "our DFT code", "energy_above_hull_meV_per_atom": 0, "magnetic_order_without_4f_moments": "none"}, "run_times": {"this_property": ["The learned potential PET-OMat, first guess at the structure, which DFT may not use (12 atoms): 7 s on 4 vCPUs (AMD EPYC).", "The learned potential PET-OMat, screening and relaxations of candidate slabs, 3 runs (at most 128 atoms): from 1.7 min (1 face) to 6.9 min (13 faces) on 16 vCPUs, summing to 11 min.", "Our DFT code, r²SCAN relaxation in a fixed cell (36 atoms, 9 k-points, cell with vacuum, 5 steps): 11 s on 16 vCPUs (AMD EPYC).", "Our DFT code, r²SCAN single point, 2 runs: 8 s (12 atoms, 84 k-points) and 27 s (36 atoms, 12 k-points, cell with vacuum) on 4 vCPUs.", "Our DFT code, r²SCAN relaxation in a fixed cell, 5 runs (9 k-points, cell with vacuum): from 13 s (36 atoms, 5 steps) to 21 s (60 atoms, 5 steps) on 16 vCPUs (AMD EPYC), summing to 91 s.", "Our DFT code, r²SCAN single point, 5 runs (cell with vacuum): from 14 s (36 atoms, 16 k-points) to 26 s (60 atoms, 16 k-points) on 16 vCPUs (AMD EPYC), summing to 97 s.", "Our DFT code, r²SCAN single point, 5 runs: from 9 s (12 atoms, 80 k-points) to 19 s (36 atoms, 9 k-points, cell with vacuum) on 4 vCPUs (AMD EPYC), summing to 75 s.", "Our DFT code, r²SCAN single point with band energies, 3 runs (60 atoms, cell with vacuum): from 19 s (12 k-points, bands at 16 k-points) to 47 s (16 k-points, bands at 38 k-points) on 16 vCPUs (AMD EPYC), summing to 1.8 min.", "Our DFT code, r²SCAN single point with band energies, 2 runs (12 atoms, bands at 1 k-point): 4 s (32 k-points) and 5 s (45 k-points) on 4 vCPUs (AMD EPYC).", "Our DFT code, HSE06 single point with band energies (12 atoms, 32 k-points, bands at 1 k-point): 19 s on 16 vCPUs (AMD EPYC).", "Our DFT code, HSE06 single point, 3 runs (36 atoms, cell with vacuum): from 3.8 min (4 k-points) to 5.5 min (9 k-points) on 16 vCPUs (AMD EPYC), summing to 14 min.", "Together these used 8.2 vCPU-hours.", "These runs were for 3 cuts of its faces together."]}}